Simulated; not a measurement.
{"formula": "Cr5Ge3", "space_group": "I4/mcm", "property": "relaxed structure and ground state", "method": {"name": "r²SCANh", "program": "dft", "in_general": "The crystal is relaxed with density functional theory in a plane-wave PAW code, using r²SCANh, a hybrid of r²SCAN with a tenth of exact exchange, with spin. DFT starts from a learned potential's guess (PET-MAD or PET-OMat) where that lies near the starting structure, and from the starting structure too where the guess goes far. A few collinear magnetic orders are tried wherever a moment survives, and the relaxation keeps the starting symmetry unless such an order lowers it. All this is at 0 K, for perfectly ordered crystals, without zero-point energy, spin–orbit coupling, a Hubbard U or long-range dispersion forces. Here r²SCAN relaxes each crystal first and searches its magnetic orders. r²SCANh then relaxes it again on a coarser k-mesh, and its energy is corrected to the usual mesh by the change that r²SCAN shows between the two. That leaves an error of about 2 meV per atom in an insulator, and up to 20 in a metal. Where both functionals give a crystal no moments and a gap of over 0.15 eV, and r²SCAN shows that the coarser mesh displaces its structure, that is corrected in the same way.", "caveats": ["In a magnetic alloy or element, r²SCANh has several states of the d orbitals, and one of lower symmetry may lie below this one. In our tests in HSE06 one did in four of eight such metals, by 0.04 to 0.21 eV per atom."]}, "notes": ["In a magnetic alloy or element, r²SCANh has several states of the d orbitals, and one of lower symmetry may lie below this one. In our tests in HSE06 one did in four of eight such metals, by 0.04 to 0.21 eV per atom.", "r²SCANh began from r²SCAN's result, and ran on a coarser k-mesh. Its energy is corrected to the usual mesh by the change that r²SCAN shows between the two, which in a metal leaves it uncertain by 5 to 20 meV per atom."], "caution": "Some of these results are doubtful; see the notes after them.", "values": {"volume_Å3_per_atom": 15.42, "density_g_per_cm3": 6.43, "formation_energy_eV_per_atom": -0.041, "band_gap_eV": 0.0, "magnetic_order": "antiferromagnetic", "net_spin_moment_μB_per_formula_unit": 0.0, "largest_atomic_spin_moment_μB": 3.46}, "structure": {"cell": {"a": 9.953, "c": 4.982}, "sites": [["Cr", "4b", 0, 0.5, 0.25], ["Cr", "16k", 0.0767, 0.2311, 0], ["Ge", "4a", 0, 0, 0.25], ["Ge", "8h", 0.1669, 0.6669, 0]], "relaxed_in": "r²SCANh", "starting_structure": "a calculated one from the Materials Project", "before_relaxation": {"space_group": "I4/mcm", "cell": {"a": 9.321, "c": 4.717}, "sites": [["Cr", "4b", 0, 0.5, 0.25], ["Cr", "16k", 0.0782, 0.2351, 0], ["Ge", "4a", 0, 0, 0.25], ["Ge", "8h", 0.1666, 0.6666, 0]]}}, "notes_on_the_results": {"notes": ["Relaxed Cr₅Ge₃: space group I4/mcm, 16 atoms in the primitive cell, 15.42 Å³ per atom, 6.43 g/cm³", "Neighbours: Cr1 has 10 Cr (2 at 2.49 and 8 at 3.05 Å) and 4 Ge at 2.66 Å. Cr2 has 6 Ge (2 at 2.63, 2 at 2.73 and 2 at 2.84 Å) and 5 Cr (1 at 2.70, 2 at 2.92 and 2 at 3.05 Å). Ge1 has 2 Ge at 2.49 Å and 8 Cr at 2.73 Å. Ge2 has 10 Cr (4 at 2.63, 2 at 2.66 and 4 at 2.84 Å).", "Formation energy: −0.041 eV per atom, from antiferromagnetic bcc Cr (space group Im-3m) and Ge (space group Fd-3m).", "Magnetism: antiferromagnetic, with no net moment. Spins are opposed in all of the Cr1–Cr1 pairs at 2.49 Å and in all of the Cr2–Cr2 pairs at 2.70 Å. The moments within atomic spheres, whose radii are about 0.4 of each atom's shortest bond and so grow with it, are Cr1 ±3.33, Cr2 ±3.46 μB. This order is the lowest that a search in r²SCAN found from 83 collinear starts.", "This order shifts atoms by up to 0.08 Å, which is averaged out in the structure above.", "r²SCAN had relaxed the crystal to 14.71 Å³ per atom.", "Band gap (r²SCANh): none, so it is a metal."]}, "run_times": {"this_calculation": ["r²SCAN single point (16 atoms, 45 k-points, spin-polarised): 3.7 min on 4 vCPUs (Intel Xeon).", "r²SCAN single point, 3 runs (spin-polarised, light settings): from 3.0 min (16 atoms, 160 k-points) to 15 min (32 atoms, 80 k-points) on 16 vCPUs, summing to 22 min.", "r²SCAN relaxation, 11 runs (spin-polarised): from 13 s (16 atoms, 160 k-points, 2 steps) to 3.1 min (32 atoms, 75 k-points, 9 steps) on 16 vCPUs (AMD EPYC), summing to 13 min.", "r²SCAN single point, 10 runs (16 atoms, spin-polarised): from 15 s (45 k-points) to 71 s (160 k-points, light settings) on 4 vCPUs, summing to 5.5 min.", "r²SCAN single point, 78 runs (spin-polarised): from 8 s (16 atoms, 160 k-points, light settings) to 1.7 min (32 atoms, 216 k-points) on 16 vCPUs, summing to 33 min.", "r²SCAN single point, with its SCF unconverged, 2 runs (16 atoms, spin-polarised, light settings): 2.4 min (160 k-points) and 4.3 min (192 k-points) on 4 vCPUs (AMD EPYC).", "r²SCANh single point, 2 runs (16 atoms, 45 k-points, spin-polarised): 4.6 to 5.8 min each on 16 vCPUs (Intel Xeon).", "r²SCANh relaxation (16 atoms, 45 k-points, spin-polarised, 5 steps): 24 min on 16 vCPUs (Intel Xeon).", "Together these used 28 vCPU-hours."]}}